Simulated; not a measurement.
{"property": "local vibrational modes of a defect", "host": "bulk 2H-MoS₂", "formula": "MoS2", "defect": "N on a site of S paired with P on a site of S", "symbol": "N_S–P_S", "charge": "0", "space_group_of_the_host": "P6_3/mmc", "series": ["Local modes of N on a site of S paired with another defect, in bulk 2H-MoS₂", "Local modes of N_S–P_S in bulk 2H-MoS₂, by charge", "Local modes of N_S–P_S(0) across hosts"], "method": "Every value is calculated by DFT, and not measured, in the plane-wave PAW program VASP 6.6.1, and is in the meta-GGA r²SCAN unless it's under another method's name. The cell has 72 sites, on the measured lattice (Physical Review B 65, 0921051, 2002), with one mean-value k-point, a cutoff of 500 eV and the PAW files Mo_sv_GW, N_GW_new, P_GW and S_GW. Each run began with a rough one in PBEsol. The form and spin that it starts from were the lowest at this charge in HSE06, in a search of many sites, shapes and spins in our DFT code, on an earlier build, in which this charge is stable for some Fermi levels. That leaves out states whose carrier spreads into the host's bands. Such a search misses a lower form in about 4% of cases. r²SCAN relaxed that start, and moved each light atom (N#1 and P#2) by ±0.02 Å along three axes. The other force constants began as the perfect supercell's in r²SCAN, with guessed springs for new bonds. Those that a local mode needs were then calculated, by further moves along it, until at least 95% of it lay along calculated moves. That analysis is by our own code. To compare methods, the screened hybrid HSE06 and the GGAs PBEsol and RPBE were each set to relax the defect in that cell, and to move it there along the highest of those modes, up to three (only the highest of a degenerate set), allowing for a small change in their shape. All keep that one lattice. Each method's own would change its values. There is no dispersion term, spin–orbit coupling, temperature or zero-point expansion of the lattice.", "lab_check": "For modes of heavier atoms, r²SCAN passed a check against 45 measured lines in semiconductors, with none in an oxide. It found no mode for one. Its harmonic values of the rest were 2.0% off on average and 9% at worst, and its changes between defects in one host were 8% off, with the right sign in 269 of the 270 that were over 3%. HSE06 was about 2% off, and PBEsol and RPBE 3 to 4% too low. Over both H and heavier atoms, 45 isotope shifts were 4.6% off. Most of the measured lines were read in abstracts, reviews and tables, and no mode in a gap of the host's bands was among them.", "known_error": "In 95 defects in oxides, nitrides and other crystals with wide gaps, a cell of about twice this size changed local modes by 0.5% on average and 2.6% at most, but for one that relaxed otherwise. A 2×2×2 k-mesh changed those of about 120 defects by 0.2% on average and 3% at most. Harder PAW files at 950 eV changed 115 defects' modes by 0.5% on average and 7% at most. Moving every atom changed three defects' by at most 0.2%. A mode near a band's edge can count as local in one cell and not in another, and one can be missed if it's weakly localised, above all in a gap, or if it lies mostly on a displaced neighbour. Under 1,000 cm⁻¹ HSE06's values, which come from its forces, are now and then rough. ", "definitions": "A local mode here lies outside the perfect crystal's phonon bands (over 1% above their top, or in a gap and 2.5% clear of them), and has at least 30% of its kinetic energy on the light atoms and their neighbours. The defect's other atoms may have modes of their own, which are given apart, and only where they were calculated and lie over 2% above the bands. The point group is that of the atoms within about 3 Å of the defect, to 0.05 Å. Modes that it makes degenerate are given as one, at their mean, since the cell's shape and its k-points can split them, and can lower the point group too. Wavenumbers are harmonic unless they're called anharmonic, and are for each element's commonest isotope. Whether a mode shows in infrared absorption or Raman scattering isn't calculated. A light atom's force constants and own wavenumbers are with every other atom held, along its three principal axes, and aren't lines of a spectrum. Its quartiles are those of the wavenumbers among which its kinetic energy along that axis is shared once all atoms move. Inside the host's bands these are rough, since they rest mostly on the perfect crystal's force constants, and are no sharp lines. A small v is a vacancy.", "notes": ["In the search r²SCAN preferred a somewhat different structure, so in r²SCAN this one may be metastable."], "structure_in_r²SCAN": {"shape": "One N lies between the sites, with 1 P at 2.00 Å and 3 Mo at 2.00 to 2.01 Å. One P lies on a 3-fold site of S, with 1 N at 2.00 Å and 3 Mo at 2.41 to 2.42 Å. A 3-fold site of S is empty, 1.05 Å from the N and 3.05 Å from the P. Those two atoms are 2.00 Å apart.", "point_group": "C3v", "atoms_Å": {"N#1": "0.000 0.000 0.000", "P#2": "-0.001 0.001 2.003", "Mo#3": "1.669 0.963 0.544", "Mo#4": "-1.670 0.963 0.546", "Mo#5": "-0.002 -1.927 0.556"}, "largest_force_left_eV/Å": 0.002}, "electrons_in_r²SCAN": {"net_spin_μB": 0, "least_gap_within_one_spin_at_the_k_point_eV": 1.23, "energies_of_other_net_spins_above_it_unrelaxed_eV": {"2 μB": 1.18}}, "top_of_the_host's_phonon_bands_in_r²SCAN": "476 cm⁻¹, from the force constants of a perfect cell of 120 sites. Those lack the long-range field of the longest longitudinal optical waves, which may lie higher, or in a gap. Without that field a gap among the optical bands can also close, and a mode in it then isn't listed.", "local_modes": [{"r²SCAN_wavenumber_cm⁻¹": 656, "degeneracy": 2, "split_in_this_cell_into_cm⁻¹": [659, 653], "lies": "38% above the host's phonon bands", "shares_of_its_kinetic_energy": {"N#1": 0.9, "Mo#3": 0.03, "Mo#4": 0.03, "Mo#5": 0.03}, "isotopes_in_r²SCAN": [{"change": "¹⁵N in place of ¹⁴N at N#1", "wavenumber_cm⁻¹": 636, "shift_cm⁻¹": -19.8}], "by_method_cm⁻¹": {"r²SCAN": 659, "HSE06": 668, "PBEsol": 650, "RPBE": 642}, "methods'_range_as_%_of_their_mean": 3.9}, {"r²SCAN_wavenumber_cm⁻¹": 530, "degeneracy": 1, "lies": "11% above the host's phonon bands", "shares_of_its_kinetic_energy": {"N#1": 0.7, "P#2": 0.08, "Mo#3": 0.05, "Mo#4": 0.05, "Mo#5": 0.05}, "moves_for_a_longest_of_1": {"N#1": "0.00 -0.01 -1.00", "P#2": "0.00 0.00 0.23", "Mo#3": "0.08 0.05 0.05", "Mo#4": "-0.08 0.05 0.05", "Mo#5": "0.00 -0.09 0.05"}, "changes_of_bonds_with_those_moves": {"N#1–Mo#3": 0.38, "N#1–P#2": 1.23, "N#1–Mo#4": 0.38, "N#1–Mo#5": 0.37, "P#2–Mo#5": 0.18, "P#2–Mo#4": 0.18, "P#2–Mo#3": 0.18}, "direction_of_N#1's_move": "1° from the c axis", "isotopes_in_r²SCAN": [{"change": "¹⁵N in place of ¹⁴N at N#1", "wavenumber_cm⁻¹": 518, "shift_cm⁻¹": -12.2}], "by_method_cm⁻¹": {"r²SCAN": 530, "HSE06": 563, "PBEsol": 523, "RPBE": 505}, "methods'_range_as_%_of_their_mean": 11.0}], "light_atoms_in_r²SCAN": [{"atom": "N#1", "neighbours_Å": {"Mo#3": 2.002, "P#2": 2.003, "Mo#4": 2.004, "Mo#5": 2.005}, "principal_axes": [{"axis": "-0.99 -0.16 0.00", "force_constant_eV/Å²": 20.5, "own_wavenumber_cm⁻¹": 631, "quartiles_cm⁻¹": [660, 660, 660]}, {"axis": "-0.16 0.99 -0.01", "force_constant_eV/Å²": 20.1, "own_wavenumber_cm⁻¹": 625, "quartiles_cm⁻¹": [650, 650, 650]}, {"axis": "0.00 0.01 1.00", "force_constant_eV/Å²": 11.7, "own_wavenumber_cm⁻¹": 476, "quartiles_cm⁻¹": [360, 530, 530]}]}, {"atom": "P#2", "neighbours_Å": {"N#1": 2.003, "Mo#5": 2.41, "Mo#4": 2.416, "Mo#3": 2.417}, "principal_axes": [{"axis": "1.00 -0.06 0.01", "force_constant_eV/Å²": 12.5, "own_wavenumber_cm⁻¹": 332, "quartiles_cm⁻¹": [320, 360, 380]}, {"axis": "0.06 1.00 0.05", "force_constant_eV/Å²": 12.5, "own_wavenumber_cm⁻¹": 331, "quartiles_cm⁻¹": [320, 350, 380]}, {"axis": "-0.01 -0.05 1.00", "force_constant_eV/Å²": 11.6, "own_wavenumber_cm⁻¹": 319, "quartiles_cm⁻¹": [180, 320, 340]}]}], "bonds_by_method_Å": {"mean from N#1 to Mo#3, Mo#4 and Mo#5": {"r²SCAN": 2.004, "HSE06": 2.001, "PBEsol": 2.002, "RPBE": 2.008}, "P#2–N#1": {"r²SCAN": 2.003, "HSE06": 1.957, "PBEsol": 2.004, "RPBE": 2.055}}, "host_crystal": {"primitive_cell_Å": ["3.1690 0.0000 0.0000", "-1.5845 2.7444 0.0000", "0.0000 0.0000 12.3240"], "supercell_matrices": {"72 sites": [[2, 4, 0], [2, -2, 0], [-1, 0, -1]]}}, "run_times": ["r²SCAN relaxation, force constants and local modes, in VASP, in the small cell (72 atoms): 3,661 s on 16 vCPUs (AMD EPYC).", "HSE06 relaxation and displacements, in VASP, in the small cell (72 atoms): 4,366 s on 32 vCPUs (Intel Xeon).", "PBEsol relaxation and displacements, in VASP, in the small cell (72 atoms): 525 s on 16 vCPUs (AMD EPYC).", "RPBE relaxation and displacements, in VASP, in the small cell (72 atoms): 460 s on 16 vCPUs (Intel Xeon).", "r²SCAN single point at another spin, in VASP, in the small cell (72 atoms): 347 s on 16 vCPUs (Intel Xeon)."]}